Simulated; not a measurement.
{"formula": "ZnMoO4", "space_group": "P-1", "property": "relaxed structure and ground state", "method": {"name": "r²SCAN+D4", "program": "dft", "in_general": "The crystal is relaxed with density functional theory in a plane-wave PAW code, using r²SCAN+D4, with spin. That is r²SCAN, a meta-GGA functional, with the D4 correction for dispersion forces. DFT starts from a learned potential's guess (PET-MAD or PET-OMat) where that lies near the starting structure, and from the starting structure too where the guess goes far. A few collinear magnetic orders are tried wherever a moment survives, and the relaxation keeps the starting symmetry unless such an order lowers it. All this is at 0 K, for perfectly ordered crystals, without zero-point energy, spin–orbit coupling or a Hubbard U. D4 adds an attraction between pairs of atoms, whose strength goes by their elements, their numbers of neighbours and their estimated charges, and a term for triples. For many elements the pairs' strength can change abruptly with the number of neighbours, which put steps of up to 40 meV per atom in the energies of their measured crystals as we scaled the cells. Such steps turned up with Be, Na, Mg, K, Ca, Cr, Mn, Fe, Co, Ni, Rb, Sr, Tc, Ru, Pd, In, Sn, Cs, Ba, Eu, Re, Os, Tl and Pb, though seldom with some of them. Smaller ones, of up to about 7 meV per atom, also turned up with some of the other elements, most often Mo and W."}, "values": {"volume_Å3_per_atom": 14.21, "density_g_per_cm3": 4.39, "formation_energy_eV_per_atom": -2.005, "band_gap_eV": 3.91, "least_direct_gap_eV": 3.98, "magnetic_order": "none"}, "structure": {"cell": {"a": 6.929, "b": 8.322, "c": 9.635, "alpha": 96.57, "beta": 107.04, "gamma": 101.57}, "sites": [["Zn", "2i", 0.0318, 0.1131, 0.287], ["Zn", "2i", 0.2539, 0.6956, 0.9101], ["Zn", "2i", 0.4654, 0.307, 0.5118], ["Mo", "2i", 0.0231, 0.2974, 0.6258], ["Mo", "2i", 0.2991, 0.3972, 0.1589], ["Mo", "2i", 0.4942, 0.0094, 0.2432], ["O", "2i", 0.0234, 0.1243, 0.7163], ["O", "2i", 0.0483, 0.2667, 0.1419], ["O", "2i", 0.1415, 0.273, 0.4828], ["O", "2i", 0.1538, 0.482, 0.7538], ["O", "2i", 0.235, 0.6992, 0.4602], ["O", "2i", 0.2509, 0.5642, 0.0739], ["O", "2i", 0.2645, 0.8663, 0.7614], ["O", "2i", 0.3388, 0.9066, 0.068], ["O", "2i", 0.3503, 0.1352, 0.3188], ["O", "2i", 0.4392, 0.2907, 0.0726], ["O", "2i", 0.4476, 0.4754, 0.3499], ["O", "2i", 0.4494, 0.1386, 0.6481]], "relaxed_in": "r²SCAN+D4", "starting_structure": "a measured one from the Crystallography Open Database", "before_relaxation": {"space_group": "P-1", "cell": {"a": 6.965, "b": 8.373, "c": 9.625, "alpha": 96.3, "beta": 106.72, "gamma": 103.28}, "sites": [["Zn", "2i", 0.0323, 0.113, 0.2862], ["Zn", "2i", 0.2508, 0.6946, 0.9094], ["Zn", "2i", 0.4647, 0.3057, 0.5114], ["Mo", "2i", 0.0208, 0.2957, 0.6251], ["Mo", "2i", 0.3001, 0.3964, 0.1591], ["Mo", "2i", 0.4952, 0.0115, 0.2441], ["O", "2i", 0.0212, 0.1272, 0.7172], ["O", "2i", 0.0493, 0.2668, 0.1416], ["O", "2i", 0.1441, 0.2685, 0.4857], ["O", "2i", 0.1484, 0.4838, 0.7513], ["O", "2i", 0.2336, 0.6991, 0.4607], ["O", "2i", 0.2532, 0.5624, 0.0738], ["O", "2i", 0.2637, 0.867, 0.7635], ["O", "2i", 0.3414, 0.906, 0.0712], ["O", "2i", 0.3506, 0.1395, 0.317], ["O", "2i", 0.4404, 0.29, 0.0732], ["O", "2i", 0.442, 0.479, 0.3491], ["O", "2i", 0.4504, 0.13, 0.6447]]}}, "measured": ["Measured at an unlisted temperature: a = 6.965 Å, b = 8.373 Å, c = 9.625 Å, α = 96.30°, β = 106.72° and γ = 103.28° (Abrahams, Journal of Chemical Physics 46, 2052, 1967; COD 1528282). The relaxed volume is 0.5% smaller. In the measured cell, the relaxed fractional coordinates put every atom within 0.08 Å of its measured place."], "notes_on_the_results": {"notes": ["Relaxed ZnMoO₄: space group P-1, 36 atoms in the primitive cell, 14.21 Å³ per atom, 4.39 g/cm³", "Neighbours: Zn1 has 5 O at 1.93 to 2.10 Å [distorted ZnO₅ trigonal bipyramid]. Zn2 and Zn3 have 6 O at 1.99 to 2.21 Å [ZnO₆ octahedron, uneven bonds, angles 79 to 103°]. Mo1, Mo2 and Mo3 have 4 O at 1.72 to 1.81 Å [MoO₄ tetrahedron]. O1, O4, O5, O6, O8, O10 and O12 have 1 Mo at 1.72 to 1.77 Å and 1 Zn at 1.93 to 2.06 Å (Mo–O–Zn 138 to 169°). O2, O3, O7, O9 and O11 have 1 Mo at 1.79 to 1.81 Å and 2 Zn at 1.99 to 2.21 Å. The shortest Zn–Zn distance is 3.13 Å, Zn–Mo 3.28 Å and Mo–Mo 3.82 Å.", "Formation energy: −2.005 eV per atom, from hcp Zn (space group P6_3/mmc), bcc Mo (space group Im-3m) and O₂ molecules.", "Magnetism: no moments survive from a start with parallel spins.", "Band gap (r²SCAN+D4): 3.91 eV, indirect, from a point near k = (−0.33, 0.47, 0.25) to the zone-boundary point k = (0, 0, 0.5). The least direct gap is 3.98 eV, at a point near k = (−0.1, 0.23, 0.35). Here k is in the reciprocal axes of the conventional cell."]}, "run_times": {"this_calculation": ["The learned potential PET-MAD, first guess at the structure, which DFT may not use (36 atoms): 12 s on 4 vCPUs (AMD EPYC).", "r²SCAN+D4 single point, 2 runs (36 atoms): 23 s (24 k-points, spin-polarised) and 33 s (96 k-points) on 16 vCPUs (Intel Xeon).", "r²SCAN+D4 relaxation (36 atoms, 24 k-points, 6 steps): 12 s on 16 vCPUs (AMD EPYC).", "r²SCAN+D4 single point with band energies, 3 runs (36 atoms, 24 k-points): from 11 s (bands at 15 k-points) to 22 s (bands at 45 k-points) on 16 vCPUs (AMD EPYC), summing to 55 s.", "Together these used 34 vCPU-minutes."]}}